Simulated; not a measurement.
{"formula": "Al4C3", "space_group": "R-3m", "property": "spin–orbit splittings at the band edges", "method": {"name": "r²SCAN with spin–orbit coupling", "program": "dft", "known_error": "In our tests on 11 semiconductors with no atom heavier than tellurium, r²SCAN's split-off energies were typically 5% under the measured ones (in Carrier and Wei, arXiv:cond-mat/0403409), while its gaps are usually too narrow, and its spin splittings have had only one test against measurement (Sakano et al., arXiv:1205.3005)."}, "notes": ["The bands, and so the gap, were made self-consistent with spin–orbit coupling, with no atom moved.", "The crystal has an inversion, which with time reversal keeps every level twofold, so no band's spins are split.", "Coordinates of k are in the reciprocal axes of the conventional cell.", "The remaining notes are on the crystal's structure and ground state.", "The gap in r²SCAN is typically 20 to 30% too narrow, by our tests."], "values": {"r²SCAN_gap_without_the_coupling_eV": 1.7, "r²SCAN_gap_with_the_coupling_eV": 1.7, "valence_top_at": "Γ", "conduction_bottom_at": "zone-boundary point k = (0.5, 0, 0.5)", "valence_spin_splitting_meV": 0, "valence_spin_splitting_coefficient_α_eV_Å": 0, "conduction_spin_splitting_meV": 0, "conduction_spin_splitting_coefficient_α_eV_Å": 0}, "measured": ["The measured band gap is about 2.3 eV, at an unstated temperature, by optical absorption, on a single crystal, taken here to be of the form with space group R-3m (Kioseoglou et al., Physica Status Solidi (b), 2019).", "A measured gap includes the effects of vibrations and of spin–orbit coupling, which usually narrow it, and an optical one is lower again by the exciton's binding. Where the gap is indirect, a value that isn't said to be direct or indirect may be the lowest direct gap.", "Measured: band gap 2.3 eV (single crystal, optical absorption).", "Measured: band gap 2.0 eV (approximate value)."], "structure": {"cell": {"a": 3.337, "c": 24.948}, "sites": [["Al", "6c", 0, 0, 0.1301], ["Al", "6c", 0, 0, 0.2935], ["C", "3a", 0, 0, 0], ["C", "6c", 0, 0, 0.2168]], "relaxed_in": "r²SCAN", "starting_structure": "a measured one from the Crystallography Open Database"}, "ground_state": {"method": "r²SCAN", "program": "dft", "energy_above_hull_meV_per_atom": 0, "magnetic_order": "none"}, "notes_on_the_results": {"notes": ["Without the coupling, neither edge is a threefold level that lies clear of the other bands, so no split-off energy is given."]}, "run_times": {"this_property": ["r²SCAN+SOC single point with band energies (7 atoms, 121 k-points, with a search for the band edges): 15 s on 16 vCPUs (Intel Xeon)."]}}